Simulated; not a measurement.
{"formula": "Zr2FeNiSb2", "space_group": "R3m", "property": "band gap", "method": {"name": "HSE06, without phonons or spin–orbit coupling, but for the values that name the coupling", "program": "dft", "known_error": "In our tests on eight compounds of Cr, Fe, Co or Ni without moments, HSE06's gap was always wider than the measured one, by 0.5 to 2.3 eV, about as much as it lay above plain r²SCAN's."}, "notes": ["HSE06's band edges were sought on its k-mesh, at points where the ground state's bands lie at or near their edges, and where its own levels pointed to a narrower gap. So a place that symmetry doesn't fix is usually taken from those bands, and is only rough.", "The change that spin–orbit coupling makes to the gap is from HSE06 made self-consistent with it.", "Coordinates of k are in the reciprocal axes of the conventional cell."], "structure": {"cell": {"a": 4.32, "c": 20.992}, "sites": [["Zr", "3a", 0, 0, 0], ["Zr", "3a", 0, 0, 0.4947], ["Fe", "3a", 0, 0, 0.1198], ["Ni", "3a", 0, 0, 0.6233], ["Sb", "3a", 0, 0, 0.2454], ["Sb", "3a", 0, 0, 0.7497]], "relaxed_in": "r²SCAN", "starting_structure": "a calculated one, made by putting other elements into a structure from the Materials Project or the Crystallography Open Database and relaxing it with the learned potential PET-OMat"}, "values": {"band_gap_eV": 1.35, "gap_type": "indirect", "valence_top_at": "zone-boundary point k = (0, 0.5, 1)", "conduction_bottom_at": "near k = (0.3, 0, 1.4)", "least_direct_gap_eV": 1.58, "least_direct_gap_at": "zone-boundary point k = (0, 0.5, 1)", "band_gap_with_spin_orbit_eV": 1.35, "least_direct_gap_with_spin_orbit_eV": 1.58}, "ground_state": {"method": "r²SCAN", "program": "dft", "energy_above_hull_meV_per_atom": 0, "band_gap_eV": 1.01, "band_gap_with_spin_orbit_eV": 1.01, "magnetic_order": "none"}, "run_times": {"this_property": ["HSE06 single point with band energies, 2 runs (6 atoms): 10 s (32 k-points, bands at 1 k-point) and 63 s (196 k-points, bands at 4 k-points) on 16 vCPUs (AMD EPYC).", "HSE06+SOC single point with band energies (6 atoms, 32 k-points, bands at 1 k-point): 59 s on 16 vCPUs (AMD EPYC).", "Together these used 35 vCPU-minutes."]}}